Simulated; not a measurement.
{"formula": "AgAlO2", "space_group": "R3m", "property": "electronic permittivity and Born charges", "method": {"name": "HSE06 perturbation theory, with the ions held, on the structure from r²SCAN", "program": "dft", "known_error": "In our tests of HSE06 on 19 crystals without moments, the electronic permittivity was typically 2% from the measured one, and at worst 35% too low."}, "notes": ["The indices and the reflectance, at normal incidence, hold well below the gap and above the vibrations, and the polarisability is by Clausius and Mossotti's relation. A single permittivity is a mean over directions, and the single index and the reflectance follow from the mean electronic permittivity. The principal indices are listed lowest first, and the birefringence is their spread.", "Tensors have x along a and y in the plane of a and b, and a Born tensor is that of the atom at its site's listed position, with a row for each direction of the field. An element's sites are numbered in the structure's order.", "The remaining notes are on the crystal's structure and ground state.", "r²SCAN puts Cu's and Ag's filled d levels too high, so such a compound's gap is typically 0.8 to 1.5 eV too narrow, and can close."], "caution": "Some of these results are doubtful; see the notes after them.", "values": {"electronic_permittivity": 4.66, "refractive_index": 2.16, "principal_refractive_indices": [2.12, 2.12, 2.236], "birefringence": 0.116, "reflectance_below_the_gap": 0.135, "electronic_polarisability_Å3_per_formula_unit": 5.62, "electronic_permittivity_tensor": [[4.49, 0, 0], [0, 4.49, 0], [0, 0, 5.0]], "born_charges_e": [{"site": "Ag", "mean": 1.27, "tensor": [[0.98, 0, 0], [0, 0.98, 0], [0, 0, 1.83]]}, {"site": "Al", "mean": 3.09, "tensor": [[3.11, 0, 0], [0, 3.11, 0], [0, 0, 3.06]]}, {"site": "O1", "mean": -2.22, "tensor": [[-2.13, 0, 0], [0, -2.13, 0], [0, 0, -2.4]]}, {"site": "O2", "mean": -2.14, "tensor": [[-1.96, 0, 0], [0, -1.96, 0], [0, 0, -2.48]]}]}, "structure": {"cell": {"a": 2.858, "c": 18.174}, "sites": [["Ag", "3a", 0, 0, 0], ["Al", "3a", 0, 0, 0.1627], ["O", "3a", 0, 0, 0.4405], ["O", "3a", 0, 0, 0.8809]], "relaxed_in": "r²SCAN", "starting_structure": "a calculated one from the Alexandria database"}, "ground_state": {"method": "r²SCAN", "program": "dft", "energy_above_hull_meV_per_atom": 80, "magnetic_order": "none"}, "notes_on_the_results": {"notes": ["The structure's stability wasn't tested in HSE06. In r²SCAN a vibration at Γ is imaginary, at 59i cm⁻¹.", "The remaining notes are on the crystal's structure and ground state.", "The crystal lies 80 meV per atom above another structure of this formula, a measured one (COD 1509232) in space group P6_3/mmc."]}, "run_times": {"this_property": ["HSE06 single point (4 atoms, 100 k-points): 5 s on 16 vCPUs (Intel Xeon).", "HSE06 DFPT permittivity and Born charges with their ground state (4 atoms, 100 k-points, further k-points of its own for the field's response): 31 s on 16 vCPUs (Intel Xeon).", "Together these used 9.6 vCPU-minutes."]}}